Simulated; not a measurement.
{"formula": "InAl2N3", "space_group": "Cmc2_1", "property": "lattice thermal conductivity", "of": {"temperature_K": 600}, "method": {"name": "the phonons' Boltzmann equation with three-phonon, four-phonon and isotope scattering, and wave-like tunnelling between branches, on forces from r²SCAN", "program": "The DFT code, phono3py 4.13 and FourPhonon 1.3, with our own scripts for the force constants", "known_error": "In our test of r²SCAN near 300 K on 44 crystals that are bonded in three dimensions, it lay typically 13% above single crystals' measured values and 50% above polycrystals', and one in ten was off by a factor of 2."}, "notes": ["In and Al are ordered here on sites with like surroundings, over which a real sample may mix them at random. The conductivity is the ordered model's. Scattering by disorder is left out, so the disordered alloy's may be several times lower, above all where it mixes unlike masses.", "The conductivity is a mean over directions, for the perfect lattice as it is at 0 K, whether or not that survives to this temperature.", "The force constants were fitted to the forces in 118 randomly displaced supercells, with Born charges found by perturbation theory with r²SCAN.", "The strongest bonds set the cubic forces' share, which says little of a loosely held atom.", "The carriers' medians are weighted by the heat that each mode carries, and that of the free path needn't be the product of the other two. These medians follow whichever modes still carry the heat, so more scattering can raise them.", "Branches are counted from the lowest at each wavevector.", "The phonons' mesh has 810 wavevectors, and a listed mode's share of the heat is that of all its equivalent wavevectors together. The modes nearest Γ also stand for the longer waves that the mesh misses, so their shares, and those of the lowest frequencies, depend on the mesh.", "Tunnelling between branches is in the conductivity, and is left out of the shares of the heat and of the medians.", "The grains' walls are taken to scatter every phonon. The values by axis within one grain have the bulk crystal's tunnelling.", "Wavevectors q are in the reciprocal axes of the conventional cell.", "The remaining notes are on the crystal's structure and ground state.", "The gap in r²SCAN is typically 20 to 30% too narrow, by our tests."], "values": {"conductivity_W_per_m_K": 24, "conductivity_by_axis_W_per_m_K": {"a": 23, "b": 24, "c": 25}, "isotopically_pure_conductivity_W_per_m_K": 24, "conductivity_in_100_nm_grains_W_per_m_K": 9.6, "conductivity_by_axis_within_one_100_nm_grain_W_per_m_K": {"a": 8.2, "b": 9.1, "c": 12}, "frequency_below_which_heat_is_carried_in_100_nm_grains_cm-1": {"50%": 115, "90%": 378}, "percent_of_heat_by_the_lowest_three_branches_in_100_nm_grains": 55, "lattice_thermal_diffusivity_mm2_per_s": 7.8, "isochoric_heat_capacity_MJ_per_m3_K": 3.1, "heat_carriers": {"median_free_path_nm": 250, "median_speed_km_per_s": 4.2, "median_lifetime_ps": 57, "percent_of_heat_capacity_that_carries_half_the_heat": 0.35}, "frequency_below_which_heat_is_carried_cm-1": {"50%": 72, "90%": 307}, "percent_of_heat_by_frequency_cm-1": {"0 to 50": 24, "50 to 100": 50, "100 to 150": 9, "150 to 200": 1, "200 to 250": 2, "250 to 300": 4, "300 to 350": 5, "350 to 400": 2, "over 400": 3}, "percent_of_heat_by_branch": {"1": 28, "2": 28, "3": 26, "4": 1, "5": 1, "6": 1, "7 to 36": 16}, "modes_that_carry_the_most_heat": [{"branch": 3, "at": "q = (0, 1/9, 0)", "equivalent_wavevectors": 2, "frequency_cm-1": 53, "speed_km_per_s": 7.8, "lifetime_ps": 140, "percent_of_heat": 4.5}, {"branch": 3, "at": "q = (1/5, 1/9, 0)", "equivalent_wavevectors": 4, "frequency_cm-1": 76, "speed_km_per_s": 7.4, "lifetime_ps": 60, "percent_of_heat": 3.1}, {"branch": 3, "at": "q = (1/5, 0, 1/9)", "equivalent_wavevectors": 4, "frequency_cm-1": 76, "speed_km_per_s": 7.1, "lifetime_ps": 64, "percent_of_heat": 3.1}, {"branch": 2, "at": "q = (0, 0, 1/9)", "equivalent_wavevectors": 2, "frequency_cm-1": 31, "speed_km_per_s": 4.2, "lifetime_ps": 290, "percent_of_heat": 3.0}, {"branch": 3, "at": "q = (1/5, 0, 0)", "equivalent_wavevectors": 2, "frequency_cm-1": 57, "speed_km_per_s": 8.0, "lifetime_ps": 84, "percent_of_heat": 3.0}, {"branch": 3, "at": "q = (0, 1/9, 1/9)", "equivalent_wavevectors": 4, "frequency_cm-1": 73, "speed_km_per_s": 6.9, "lifetime_ps": 65, "percent_of_heat": 3.0}, {"branch": 3, "at": "q = (1/5, 1/9, 1/9)", "equivalent_wavevectors": 8, "frequency_cm-1": 90, "speed_km_per_s": 6.7, "lifetime_ps": 36, "percent_of_heat": 2.7}, {"branch": 1, "at": "q = (0, 1/9, 0)", "equivalent_wavevectors": 2, "frequency_cm-1": 29, "speed_km_per_s": 4.3, "lifetime_ps": 240, "percent_of_heat": 2.4}], "heat_capacity_weighted_anharmonic_linewidth_percent_of_frequency": 0.86, "cubic_forces_at_classical_thermal_displacements_percent_of_harmonic": 19, "four_phonon_percent_of_heat_carrying_phonons_scattering": 5, "tunnelling_percent_of_conductivity": 1}, "structure": {"cell": {"a": 9.76, "b": 5.612, "c": 5.199}, "sites": [["In", "4a", 0, 0.178, 0], ["Al", "8b", 0.1717, 0.3368, 0.4945], ["N", "4a", 0, 0.2014, 0.5799], ["N", "8b", 0.185, 0.3514, 0.13]], "relaxed_in": "r²SCAN", "starting_structure": "a calculated one from the Materials Project"}, "ground_state": {"method": "r²SCAN", "program": "dft", "energy_above_hull_meV_per_atom": 8, "magnetic_order": "none"}, "notes_on_the_results": {"notes": ["The conductivity would be 6% higher without four-phonon scattering, and 1% lower in the relaxation-time approximation.", "Our own correction for the longest sound waves, which phono3py's mesh samples poorly, gives 18% of the conductivity.", "Tunnelling isn't calculated again for the mean values without four-phonon scattering, with one isotope of each element and in grains, but is held at 0.30 W/(m K).", "By the fitted force constants, the lowest optical mode at Γ is 132 cm⁻¹, moving the atoms mostly along a, with 87% of its kinetic energy on In; and the lowest mode of the waves that double the cell, at q = (0, 0, 1/2), is 99 cm⁻¹, with 84% of its kinetic energy on In.", "A separate calculation of its harmonic spectrum, by frozen waves, found no imaginary mode at its own wavevectors."]}, "run_times": {"this_property": ["Drawing of randomly displaced supercells: 2 s on 4 vCPUs (Intel Xeon).", "r²SCAN single point, 86 runs: from 6 s (36 atoms, 9 k-points) to 33 s (36 atoms, 12 k-points) on 4 vCPUs, summing to 16 min.", "r²SCAN single point, 35 runs: from 4 s to 11 s (both of those: 48 atoms, 12 k-points) on 16 vCPUs (AMD EPYC), summing to 3.9 min.", "r²SCAN single point (60 atoms, 12 k-points): 3 s on one H100 GPU.", "r²SCAN DFPT permittivity and Born charges with their ground state (12 atoms, 120 k-points, further k-points of its own for the field's response): 8 s on 16 vCPUs (AMD EPYC).", "phono3py and FourPhonon, phonon Boltzmann transport with three-phonon scattering and randomly sampled four-phonon processes, after a fit of force constants to given forces (12 atoms, 810 three-phonon q-points): 4.0 min on 16 vCPUs (Intel Xeon).", "Together these used 3.2 vCPU-hours and 3 s of an H100."]}}